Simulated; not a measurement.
{"series": "abstraction by a radical, as the crystal changes (reaction: SiH₃(g) + Cl* → SiH₃Cl(g); face: (110); cover of the other sites: Cl)", "what_changes": "the crystal", "about": "These values are gathered from the members' own records, and the series may have further members that aren't given here. A pair of members is compared in the methods that have both. The methods disagree on it if two put it in opposite orders, each by more than any stated margin, and it's otherwise too close to tell if one is within that margin. Signs are counted likewise. A percentage is null where the mean size is within the margin. Agreement between methods doesn't show that they're right.", "quantities": [{"quantity": "the largest rise on the whole way from the reactants to the products, any desorption included, in eV", "methods_and_checks": [{"for": ["Ge, at a surface Ge atom"], "about": "Plane-wave PAW DFT on slabs in the DFT code, with no zero-point terms. A learned potential proposed the structures, r²SCAN+rVV10 converged them, and any other method is a single point on those. This sort of step missed our check against measurements. Against 3 measured activation energies for an H atom to take hydrogen from silicon or diamond, with zero-point terms added and the lowest of our mechanisms for each, r²SCAN+rVV10 was off by 0.15 eV on average (131% of their mean size), and too low in each. Most of that error is diamond's, as silicon has almost no barrier. RPBE has no dispersion term, so can put a state that dispersion binds, as it does a large adsorbed molecule, far too high. The methods' agreement is therefore also counted without it."}, {"for": ["Si, at a surface Si atom"], "about": "Plane-wave PAW DFT on slabs in the DFT code, with no zero-point terms. A learned potential proposed the structures, r²SCAN+rVV10 converged them, and any other method is a single point on those. This sort of step missed our check against measurements. Against 3 measured activation energies for an H atom to take hydrogen from silicon or diamond, with zero-point terms added and the lowest of our mechanisms for each, r²SCAN+rVV10 was off by 0.15 eV on average (131% of their mean size), and too low in each. Most of that error is diamond's, as silicon has almost no barrier. RPBE has no dispersion term, so can put a state that dispersion binds, as it does a large adsorbed molecule, far too high. The methods' agreement is therefore also counted without it. A value “on a cluster” is a hybrid's on the slab, corrected to the named method on a cluster that is cut from it, and so isn't independent of that hybrid's."}], "members": [{"member": "Ge, at a surface Ge atom", "note": "No saddle was found.", "r²SCAN+rVV10": 0.36, "HSE06-D3(BJ)": 0.41, "rev-vdW-DF2": 0.36, "RPBE": 0.0}, {"member": "Si, at a surface Si atom", "note": "Its own record lists a doubt.", "r²SCAN+rVV10": 0.3, "CCSD(T) on a cluster": 0.32, "HSE06-D3(BJ)": 0.36, "rev-vdW-DF2": 0.29, "RPBE": 0.15, "ωB97M-V on a cluster": 0.33}], "agreement": {"margin": 0.03, "all methods but RPBE and CCSD(T) on a cluster and ωB97M-V on a cluster": {"on_each_member's_sign": {"agree": 2, "disagree": 0}, "on_each_pair's_order": {"agree": 1, "disagree": 0}}, "all methods": {"on_each_member's_sign": {"agree": 1, "disagree": 0, "too_close_to_tell": 1}, "on_each_pair's_order": {"agree": 0, "disagree": 1}}, "HSE06-D3(BJ) against r²SCAN+rVV10": {"on_each_member's_sign": {"agree": 2, "disagree": 0}, "on_each_pair's_order": {"agree": 1, "disagree": 0}, "mean_difference": 0.055, "mean_absolute_difference_as_percent_of_the_mean_size": 16.7, "mean_absolute_difference_in_changes_between_members_as_percent_of_their_mean_size": 16.7}, "rev-vdW-DF2 against r²SCAN+rVV10": {"on_each_member's_sign": {"agree": 2, "disagree": 0}, "on_each_pair's_order": {"agree": 1, "disagree": 0}, "mean_difference": -0.005, "mean_absolute_difference_as_percent_of_the_mean_size": 1.5, "mean_absolute_difference_in_changes_between_members_as_percent_of_their_mean_size": 16.7}, "RPBE against r²SCAN+rVV10": {"on_each_member's_sign": {"agree": 1, "disagree": 0, "too_close_to_tell": 1}, "on_each_pair's_order": {"agree": 0, "disagree": 1}, "mean_difference": -0.255, "mean_absolute_difference_as_percent_of_the_mean_size": 77.3, "mean_absolute_difference_in_changes_between_members_as_percent_of_their_mean_size": 350.0}}}, {"quantity": "the reaction energy, in eV", "methods_and_checks": [{"for": ["Ge, at a surface Ge atom"], "about": "Plane-wave PAW DFT on slabs in the DFT code, with no zero-point terms. A learned potential proposed the structures, r²SCAN+rVV10 converged them, and any other method is a single point on those. This sort of step missed our check against measurements. Against 3 measured activation energies for an H atom to take hydrogen from silicon or diamond, with zero-point terms added and the lowest of our mechanisms for each, r²SCAN+rVV10 was off by 0.15 eV on average (131% of their mean size), and too low in each. Most of that error is diamond's, as silicon has almost no barrier. RPBE has no dispersion term, so can put a state that dispersion binds, as it does a large adsorbed molecule, far too high. The methods' agreement is therefore also counted without it."}, {"for": ["Si, at a surface Si atom"], "about": "Plane-wave PAW DFT on slabs in the DFT code, with no zero-point terms. A learned potential proposed the structures, r²SCAN+rVV10 converged them, and any other method is a single point on those. This sort of step missed our check against measurements. Against 3 measured activation energies for an H atom to take hydrogen from silicon or diamond, with zero-point terms added and the lowest of our mechanisms for each, r²SCAN+rVV10 was off by 0.15 eV on average (131% of their mean size), and too low in each. Most of that error is diamond's, as silicon has almost no barrier. RPBE has no dispersion term, so can put a state that dispersion binds, as it does a large adsorbed molecule, far too high. The methods' agreement is therefore also counted without it. A value “on a cluster” is a hybrid's on the slab, corrected to the named method on a cluster that is cut from it, and so isn't independent of that hybrid's."}], "members": [{"member": "Ge, at a surface Ge atom", "r²SCAN+rVV10": -1.53, "HSE06-D3(BJ)": -1.47, "rev-vdW-DF2": -1.77, "RPBE": -2.04}, {"member": "Si, at a surface Si atom", "note": "Its own record lists a doubt.", "r²SCAN+rVV10": -1.04, "CCSD(T) on a cluster": -1.06, "HSE06-D3(BJ)": -1.03, "rev-vdW-DF2": -1.09, "RPBE": -1.5, "ωB97M-V on a cluster": -1.06}], "agreement": {"margin": 0.03, "all methods but RPBE and CCSD(T) on a cluster and ωB97M-V on a cluster": {"on_each_member's_sign": {"agree": 2, "disagree": 0}, "on_each_pair's_order": {"agree": 1, "disagree": 0}}, "all methods": {"on_each_member's_sign": {"agree": 2, "disagree": 0}, "on_each_pair's_order": {"agree": 1, "disagree": 0}}, "HSE06-D3(BJ) against r²SCAN+rVV10": {"on_each_member's_sign": {"agree": 2, "disagree": 0}, "on_each_pair's_order": {"agree": 1, "disagree": 0}, "mean_difference": 0.035, "mean_absolute_difference_as_percent_of_the_mean_size": 2.7, "mean_absolute_difference_in_changes_between_members_as_percent_of_their_mean_size": 10.2}, "rev-vdW-DF2 against r²SCAN+rVV10": {"on_each_member's_sign": {"agree": 2, "disagree": 0}, "on_each_pair's_order": {"agree": 1, "disagree": 0}, "mean_difference": -0.145, "mean_absolute_difference_as_percent_of_the_mean_size": 11.3, "mean_absolute_difference_in_changes_between_members_as_percent_of_their_mean_size": 38.8}, "RPBE against r²SCAN+rVV10": {"on_each_member's_sign": {"agree": 2, "disagree": 0}, "on_each_pair's_order": {"agree": 1, "disagree": 0}, "mean_difference": -0.485, "mean_absolute_difference_as_percent_of_the_mean_size": 37.7, "mean_absolute_difference_in_changes_between_members_as_percent_of_their_mean_size": 10.2}}}]}